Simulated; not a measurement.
{"formula": "Co9Se8", "space_group": "Fm-3m", "property": "surface energy and work function", "of": {"face": "(1 0 0)", "termination": "Se, with half a plane of Se at 0.14 Å and 4 Co at 1.47 Å beneath it as cut"}, "method": {"name": "r²SCAN on a slab", "program": "dft"}, "notes": ["The cut isn't flat, but goes round some atoms.", "The cut breaks 11.1 Co–Se (2.30 to 2.47 Å) bonds per nm², for the two new faces together.", "The slab is bare and stoichiometric. A learned potential (PET-OMat) chose its cut and starting positions, from which r²SCAN relaxed it.", "The remaining notes are on the crystal's structure and ground state.", "r²SCAN can give a metal moments that are too large, or that the real one lacks, and can choose the wrong order.", "r²SCAN puts the magnetic metals Cr, Fe and Co too low in energy beside many of their compounds, so this crystal's energy above the hull may be too high."], "caution": "Some of these results are doubtful; see the notes after them.", "structure": {"cell": {"a": 10.42}, "sites": [["Co", "4a", 0, 0, 0], ["Co", "32f", 0.378, 0.378, 0.378], ["Se", "8c", 0.25, 0.25, 0.25], ["Se", "24e", 0.2358, 0, 0]], "relaxed_in": "r²SCAN", "starting_structure": "a calculated one from the Materials Project", "slab": {"atoms": 34, "thickness_A": 10.4, "surface_cell": {"a": 7.36, "b": 7.36, "gamma": 89.7}}}, "values": {"surface_energy_J_per_m2": null, "work_function_eV": null}, "ground_state": {"method": "r²SCAN", "program": "dft", "energy_above_hull_meV_per_atom": 88, "magnetic_order": "ferrimagnetic", "kind_of_order_is_decided_in_this_method": false}, "notes_on_the_results": {"notes": ["The slab, or the cell that it's set against, may not have kept the crystal's state of spins and orbitals. So its figures are unreliable, and none is given as a value.", "The remaining notes are on the crystal's structure and ground state.", "The magnetic order is undecided, since the lowest states are too close to rank with confidence.", "In its magnetic order, a distortion strains the crystal by up to 0.5% and shifts atoms by up to 0.02 Å, which is averaged out in the structure that is given."], "on_the_method": {"known_error": "None applies, since it gives no value."}}, "run_times": {"this_property": ["The learned potential PET-OMat, first guess at the structure, which DFT may not use (17 atoms): 14 s on 4 vCPUs (AMD EPYC).", "The learned potential PET-OMat, screening and relaxations of candidate slabs, 3 runs (at most 96 atoms): from 63 s (1 face) to 4.6 min (7 faces) on 16 vCPUs (AMD EPYC), summing to 8.5 min.", "r²SCAN relaxation in a fixed cell, 4 runs (spin-polarised, cell with vacuum): from 3.6 min (34 atoms, 25 k-points, 10 steps) to 28 min (68 atoms, 15 k-points, 21 steps) on 16 vCPUs, summing to 53 min.", "r²SCAN single point, 8 runs (spin-polarised): from 83 s (17 atoms, 832 k-points) to 14 min (68 atoms, 40 k-points, cell with vacuum) on 16 vCPUs, summing to 37 min.", "Together these used 26 vCPU-hours.", "These runs were for 4 cuts of its faces together."]}}